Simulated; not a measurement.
{"formula": "Pd3Cu2Ag3", "space_group": "Immm", "property": "orbital make-up of the electronic states", "method": {"name": "r²SCAN, with Löwdin's projections of the states", "program": "our DFT code", "known_error": "In our tests on 61 crystals, our DFT code and VASP agreed within 0.05 eV on a centre and 1 point on a share nine times in ten, but another choice of orbitals often changes a share by 10 to 60% of itself, and typically moves a centre by 0.1 eV, or by 0.3 for an early metal's d and 0.7 for a metal's p."}, "notes": ["Our DFT code projects the states on free atoms' orbitals, made orthogonal by Löwdin's method, and our own script averages over energy, so counts and shares are approximate.", "A shell's centre is the mean energy of the middle 80% of its filled states, over all its element's atoms, and its marks are the means around their 10% and 90% points. Its count includes its share of the bonds, so a formally empty shell has one too.", "Energies are from the Fermi level, and states are counted down to −12 eV. A shell may have gaps between its marks, so its centre is a mean and needn't be a level. Weight in a distant band can pull a mark far out, and the centre too.", "Densities of states are of both spins, and are converged to about 5%, except beside narrow peaks and in dips. Those at the Fermi level are averaged over about 0.1 eV, so beside a steep edge they take in its tail."], "caution": "Some of these results are doubtful; see the notes after them.", "values": {"filled_shells": {"Pd 4d": {"electrons_per_atom": 9.5, "centre_eV": -2.18, "lower_mark_eV": -4.6, "upper_mark_eV": -0.8}, "Cu 3d": {"electrons_per_atom": 9.8, "centre_eV": -2.19, "lower_mark_eV": -3.8, "upper_mark_eV": -1.1}, "Ag 4d": {"electrons_per_atom": 9.8, "centre_eV": -4.5, "lower_mark_eV": -5.6, "upper_mark_eV": -2.3}}, "states_at_the_fermi_level_per_eV_per_atom": 0.23, "mean_states_per_eV_per_atom_in_ranges_from_the_fermi_level": {"−1.5 to 0 eV": 1.49, "−0.3 to 0 eV": 0.3, "0 to 0.3 eV": 0.21, "0 to 1.5 eV": 0.25}, "shares_at_the_fermi_level_percent": {"Pd 4d": 34, "Cu 3d": 9, "Ag 4d": 7, "the rest": 50}, "states_at_the_fermi_level_per_eV_per_atom_of_its_element": {"Pd 4d": 0.2, "Cu 3d": 0.08, "Ag 4d": 0.045}}, "structure": {"cell": {"a": 3.942, "b": 4.026, "c": 14.999}, "sites": [["Pd", "2a", 0, 0, 0], ["Pd", "4j", 0.5, 0, 0.3628], ["Cu", "4i", 0, 0, 0.2503], ["Ag", "2c", 0.5, 0.5, 0], ["Ag", "4j", 0.5, 0, 0.1337]], "relaxed_in": "r²SCAN", "starting_structure": "a calculated one from the Alexandria database"}, "ground_state": {"method": "r²SCAN", "program": "our DFT code", "energy_above_hull_meV_per_atom": 36, "magnetic_order": "none"}, "notes_on_the_results": {"notes": ["Within 1.5 eV of the Fermi level the density of states, per eV and atom and averaged over about 0.1 eV, is highest (2.65) at −1.30 eV. Within 1.5 eV of the Fermi level it is lowest (0.20) at +0.20 eV.", "The rest of the states lies in shells that aren't named, such as most elements' outer s, or in no orbital, as between the atoms. At the Fermi level it is so large that the named shells are a poor description. Most metals' empty p shells aren't projected on, so their neighbours' counts and shares take in part of that weight."]}, "run_times": {"this_property": ["Our DFT code, r²SCAN single point with density of states (8 atoms, 9×9×9 k-mesh, 17×17×17 k-mesh for the density of states): 40 s on 16 vCPUs (AMD EPYC)."]}}